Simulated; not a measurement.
{"formula": "MoFe2", "space_group": "Fd-3m", "property": "electric field gradients and quadrupole couplings", "method": {"name": "r²SCAN", "program": "dft", "known_error": "In our tests on 74 crystals, none a known magnet or with a U, 83 quadrupole couplings lay typically 10% from the measured ones, but small ones can be far off, and in four salts with nearly degenerate d orbitals Fe's Mössbauer splittings were mostly 1.6 to 3 times too large."}, "notes": ["The gradients are for atoms at rest. Vzz is the tensor's principal value of largest size.", "The gradients are those of the magnetic state, whose order, uneven filling of the orbitals or slight distortion can give a site a gradient or an asymmetry that the structure's symmetry forbids. Where it makes a site's atoms differ, the largest is given.", "The remaining notes are on the crystal's structure and ground state.", "r²SCAN puts the magnetic metals Cr, Fe and Co too low in energy beside many of their compounds, so one that has been made can seem unstable, most of all where that element is among its competing phases.", "r²SCAN can give a metal moments that are too large, or that the real one lacks, and can choose the wrong order."], "caution": "The crystal's structure or ground state is in some doubt; see the notes after the results.", "structure": {"origin_choice": 2, "cell": {"a": 6.78}, "sites": [["Mo", "8a", 0.125, 0.125, 0.125], ["Fe", "16d", 0.5, 0.5, 0.5]], "relaxed_in": "r²SCAN", "starting_structure": "a calculated one from the Open Quantum Materials Database"}, "values": {"sites": {"Mo": {"Vzz_1e21_V_per_m2": 0.0}, "Fe": {"Vzz_1e21_V_per_m2": -4.19, "asymmetry": 0.0, "Vzz_axis": "along ⟨111⟩"}}}, "ground_state": {"method": "r²SCAN", "program": "dft", "energy_above_hull_meV_per_atom": 149, "magnetic_order": "ferromagnetic"}, "notes_on_the_results": {"notes": ["Among the atoms of Fe, Vzz lies along 4 different directions.", "By Löwdin's projections, Fe's d orbitals hold 6.71 electrons, and dxy + dx²−y² − (dxz + dyz)/2 − dz² is −0.11, with z along the axis of Vzz. These counts move charge from anions to cations, so they compare only between sites with like neighbours, and to about 0.03 electron. A positive imbalance makes Vzz more positive, but uneven p orbitals, which aren't counted, often outweigh it.", "The remaining notes are on the crystal's structure and ground state.", "Another structure of this formula, one from the Materials Project in space group P6_3/mmc, lies 8 meV per atom below the crystal."]}, "run_times": {"this_property": ["r²SCAN single point with electric field gradients (6 atoms, 17×17×17 k-mesh, spin-polarised): 17 s on 16 vCPUs (Intel Xeon).", "r²SCAN single point with electric field gradients (6 atoms, 13×13×13 k-mesh, spin-polarised): 36 s on 4 vCPUs (Intel Xeon).", "r²SCAN single point (6 atoms, 12×12×12 k-mesh, spin-polarised): 30 s on 4 vCPUs (Intel Xeon).", "Together these used 8.9 vCPU-minutes."]}}